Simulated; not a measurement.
{"formula": "Hf6As2S", "space_group": "C2/m", "property": "plasma frequency and Fermi velocity", "method": {"name": "r²SCAN", "program": "The DFT code and BoltzTraP2 26.3.1", "known_error": "In our tests on 28 metals, its plasma frequencies missed the measured ones by 13% in the median and were mostly too high, most of all in the magnets Fe and FeSn, at 1.7 and 2.6 times the measured."}, "notes": ["BoltzTraP2 interpolated the bands from 896 irreducible k-points. The sums over the Fermi surface are at 300 K, without spin–orbit coupling. The plasma frequency is Drude's, unscreened. All electrons are taken to have one mean free path λ, which isn't calculated. Correlations that make electrons heavier are left out."], "values": {"plasma_frequency_eV": 2.96, "rms_fermi_velocity_1e5_m_per_s": 3.11, "resistivity_times_mean_free_path_1e-16_ohm_m2": 19.4, "lowest_plasma_frequency_eV": 2.77, "highest_plasma_frequency_eV": 3.27, "resistivity_times_mean_free_path_along_best_axis_1e-16_ohm_m2": 16.9, "resistivity_times_mean_free_path_along_worst_axis_1e-16_ohm_m2": 22.3}, "structure": {"cell": {"a": 11.488, "b": 3.555, "c": 8.485, "beta": 90.49}, "sites": [["Hf", "4i", 0.0556, 0, 0.7154], ["Hf", "4i", 0.3526, 0, 0.9422], ["Hf", "4i", 0.358, 0, 0.5618], ["As", "4i", 0.2619, 0, 0.2526], ["S", "2a", 0, 0, 0]], "relaxed_in": "r²SCAN", "starting_structure": "a calculated one from the Alexandria database"}, "ground_state": {"method": "r²SCAN", "program": "dft", "energy_above_hull_meV_per_atom": 66, "magnetic_order": "none"}, "notes_on_the_results": {"notes": ["The plasma frequency is 3.27 eV along b, 2.82 at 14° from the normal to the bc plane and 2.77 at 14° from c, with a root mean square of 2.96. On their own k-mesh, these sums have 0.67 states per eV and atom at the Fermi level.", "The resistivity times λ is 16.9 × 10⁻¹⁶ Ω m² along b, 19.7 at 18° from a and 22.3 at 18° from the normal to the ab plane, with a harmonic mean of 19.4."]}, "run_times": {"this_property": ["r²SCAN single point with band energies, 5 runs (9 atoms, 288 k-points): from 14 s (bands at 124 k-points) to 28 s (bands at 896 k-points) on 16 vCPUs (AMD EPYC), summing to 1.8 min.", "BoltzTraP2, band interpolation and Boltzmann transport, 3 runs (9 atoms, 5 bands): from 2 s (124 irreducible k-points) to 6 s (896 irreducible k-points) on 4 vCPUs (AMD EPYC), summing to 10 s.", "Together these used 29 vCPU-minutes."]}}